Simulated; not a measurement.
{"material": "Zr(0001) on SiO₂(101) (α-cristobalite structure)", "family": "metal films on ceramics with which they would react", "design": {"metal": "Zr(0001)", "substrate": "cristobalite-SiO2(101)"}, "interface": "Zr(0001) on SiO₂(101) (α-cristobalite structure)", "metal_structure": "hcp", "model": "A clean film on a clean face, at 0 K. It is strained to a common cell with at least six of its atoms to a layer, and never to a smaller one or a multiple of that, even where the two lattices match, so it usually meets the face at many different sites. The work of adhesion is the work to part them, or twice the metal's surface energy if that is less. The contact angle follows from it by the Young–Dupré equation.", "method": "r²SCAN+rVV10 with PAW, in the DFT code. The learned potential PET-MAD searched for the face's reconstruction and the film's placing, and DFT relaxed the lowest that it found, with the ceramic's lower half held and the film's outer layers rigid. There is no dipole correction. The search had left different reconstructions on the slab's top and its underside, and the film was laid on each. The first is the top's, and the second is the underside's, copied to the top. The work is counted from the more stable interface, which is the second, to the lower of the two bare slabs and of the two free films. The structures, the distances and the work before the sides relax are that interface's. The ceramic's surface energy is that of a slab with the lower of those two reconstructions on both sides, by r²SCAN+rVV10, with its own PAW datasets and a smooth cutoff centred on 540 eV. Each material's crystal, the ceramic's surface energy and the metal's were calculated once beforehand, and aren't among this design's timed runs. The crystals are from the DFT code, and a surface energy whose method isn't given above is from the DFT code.", "check_against_measurements": {"summary": "This method failed its check. On 45 pairs that would react, changes in the work of adhesion were 1.3 J/m² from those of liquid drops, mostly read at second hand, where 0.45 was allowed and predicting none gives 0.94. Under half of the large changes had the right sign. The drops' works were divided by 0.78, for temperature. A real drop lies on the products of its reaction, while this film lies on the unreacted crystal. The angle was not scored, and the height and any barrier are unchecked.", "properties": {}}, "caution": "Some of these results are doubtful; see the notes after them.", "work_of_adhesion_J_per_m2": null, "work_to_part_J_per_m2": null, "work_to_part_before_sides_relax_J_per_m2": null, "work_to_part_by_PET_MAD_J_per_m2": null, "given_back_as_sides_relax_J_per_m2": null, "contact_angle_degrees": null, "metal_surface_energy_J_per_m2": 1.95, "ceramic_surface_energy_mean_of_both_faces_J_per_m2": 0.78, "first_layer_above_highest_ceramic_atom_angstrom": null, "first_layer_to_nearest_ceramic_atom": null, "in_the_top_angstrom_of_a_cell_of_the_bare_face": "1 O, for the reconstruction under the film", "area_angstrom2": 81.6, "film_principal_strains": [0.0096, -0.0078], "angle_as_laid_between_film_shortest_in_plane_bond_and_face_shortest_repeat_degrees": 0.0, "k_mesh": [3, 3, 1], "electron_barrier_with_HSE06_edges_eV": null, "ceramic_HSE06_gap_on_its_mesh_eV": 7.63, "barrier_range_over_the_middle_atoms_eV": null, "barrier_definition": "The bulk's HSE06 conduction edge, lined up on the electrostatic potential at the slab's middle atoms, less the slab's r²SCAN+rVV10 Fermi level. The range is the span of those atoms' line-ups. That span is between single sites of a thin, relaxed slab, and isn't the mean's error. In 173 test designs the innermost atoms alone moved the mean by at most about 0.25 eV.", "crystals": ["SiO₂ is indexed in P41212, with a = 4.897 Å, c = 6.746 Å, as DFT relaxed it. It started from the Crystallography Open Database's entry 9009686, which PET-MAD relaxed first."], "structure_relaxed_by_PET_MAD": {"cell_angstrom": [[-8.336, 4.897, 0.0], [-8.336, -4.897, 0.0], [0.0, 0.0, 36.815]], "elements": ["O", "O", "O", "O", "Si", "Si", "O", "O", "Si", "Si", "O", "O", "O", "O", "Si", "Si", "O", "O", "Si", "Si", "O", "O", "O", "O", "O", "O", "O", "O", "Si", "Si", "O", "O", "Si", "Si", "O", "O", "O", "O", "Si", "Si", "O", "O", "Si", "Si", "O", "O", "O", "O", "O", "O", "O", "O", "Si", "Si", "O", "O", "Si", "Si", "O", "O", "O", "O", "Si", "Si", "O", "O", "Si", "Si", "O", "O", "O", "O", "O", "O", "O", "O", "Si", "Si", "O", "O", "Si", "Si", "O", "O", "O", "O", "Si", "Si", "O", "O", "Si", "Si", "O", "O", "O", "O", "Zr", "Zr", "Zr", "Zr", "Zr", "Zr", "Zr", "Zr", "Zr", "Zr", "Zr", "Zr", "Zr", "Zr", "Zr", "Zr", "Zr", "Zr", "Zr", "Zr", "Zr", "Zr", "Zr", "Zr", "Zr", "Zr", "Zr", "Zr", "Zr", "Zr", "Zr", "Zr", "Zr", "Zr", "Zr", "Zr"], "positions_angstrom": [[-5.527, 2.805, 5.5], [-5.527, -2.092, 5.5], [-7.74, -3.398, 6.55], [-7.74, 1.498, 6.55], [-8.752, -3.938, 7.697], [-8.752, 0.959, 7.697], [-9.18, -0.573, 7.425], [-9.18, 4.324, 7.425], [-13.265, -1.136, 6.72], [-4.929, -1.136, 6.72], [-5.401, 0.38, 6.678], [-13.737, 0.38, 6.678], [-5.673, 2.808, 7.857], [-5.673, -2.089, 7.857], [-6.161, 1.785, 6.639], [-6.161, -3.112, 6.639], [-10.084, -3.034, 7.692], [-10.084, 1.863, 7.692], [-10.458, -1.474, 7.845], [-10.458, 3.423, 7.845], [-11.669, -1.141, 6.838], [-3.333, -1.141, 6.838], [-7.99, 1.087, 9.103], [-7.99, -3.81, 9.103], [-10.878, -1.165, 9.364], [-2.543, -1.165, 9.364], [-5.753, 1.016, 10.438], [-14.089, 1.016, 10.438], [-7.338, 0.741, 10.53], [-7.338, -4.156, 10.53], [-7.6, 4.087, 10.88], [-7.6, -0.81, 10.88], [-11.242, -1.03, 10.928], [-2.906, -1.03, 10.928], [-3.278, 0.513, 11.217], [-11.613, 0.513, 11.217], [-12.52, -1.937, 11.312], [-4.184, -1.937, 11.312], [-4.594, 1.408, 11.488], [-12.93, 1.408, 11.488], [-8.035, 1.65, 11.67], [-8.035, -3.246, 11.67], [-8.396, -1.706, 11.965], [-8.396, 3.191, 11.965], [-9.984, -1.459, 11.833], [-9.984, 3.438, 11.833], [-5.123, 1.158, 13.009], [-13.466, 1.158, 13.007], [-7.943, 3.565, 13.477], [-7.972, -1.317, 13.482], [-3.058, 1.052, 14.66], [-11.356, 1.013, 14.589], [-4.64, 0.789, 14.485], [-12.951, 0.78, 14.471], [-13.278, -0.768, 14.813], [-4.945, -0.763, 14.818], [-8.464, -1.042, 14.981], [-8.463, 3.865, 14.961], [-8.863, -4.377, 15.149], [-8.852, 0.51, 15.227], [-9.762, -1.921, 15.39], [-9.756, 2.972, 15.349], [-10.128, -3.478, 15.566], [-10.139, 1.421, 15.545], [-5.442, 1.669, 15.591], [-13.701, 1.668, 15.605], [-5.693, 3.226, 15.909], [-5.676, -1.68, 15.917], [-7.268, 3.529, 16.003], [-7.257, -1.423, 15.985], [-2.132, 1.178, 17.144], [-10.58, 1.252, 17.107], [-13.426, -1.334, 17.385], [-5.094, -1.316, 17.391], [-9.761, -3.635, 19.701], [-9.789, 1.338, 19.624], [-2.611, 0.923, 18.636], [-11.011, 0.973, 18.611], [-11.337, -0.585, 18.852], [-3.022, -0.612, 18.891], [-15.251, -0.837, 19.673], [-6.984, -0.826, 19.989], [-7.624, -0.038, 18.689], [-15.7, 0.425, 18.713], [-7.571, 2.645, 19.304], [-7.646, -2.256, 20.327], [-8.206, 1.205, 19.592], [-8.19, -3.713, 19.919], [-3.874, 1.854, 19.024], [-12.287, 1.86, 19.064], [-12.64, -1.516, 18.76], [-4.362, -1.498, 18.79], [-13.684, -1.035, 19.933], [-5.392, -0.985, 19.962], [-7.548, 0.447, 20.97], [-16.037, -0.07, 20.969], [-18.664, -2.281, 23.684], [-16.054, -0.58, 23.216], [-21.561, -3.954, 23.692], [-15.973, -3.973, 23.218], [-13.273, -2.272, 23.702], [-18.777, -5.563, 23.697], [-21.565, -0.618, 23.683], [-18.782, 0.999, 23.718], [-24.394, -2.275, 23.777], [-20.664, -2.278, 26.1], [-17.852, -0.624, 26.111], [-23.435, -3.965, 26.1], [-17.848, -3.936, 26.097], [-15.185, -2.276, 26.03], [-20.664, -5.537, 26.151], [-23.433, -0.604, 26.1], [-20.676, 0.977, 26.151], [-26.249, -2.278, 26.187], [-18.777, -2.279, 28.746], [-15.999, -0.646, 28.746], [-21.556, -3.911, 28.746], [-15.999, -3.911, 28.746], [-13.22, -2.279, 28.746], [-18.777, -5.544, 28.746], [-21.556, -0.646, 28.746], [-18.777, 0.986, 28.746], [-24.334, -2.279, 28.746], [-20.63, -2.279, 31.315], [-17.851, -0.647, 31.315], [-23.408, -3.911, 31.315], [-17.851, -3.911, 31.315], [-15.073, -2.279, 31.315], [-20.63, -5.544, 31.315], [-23.408, -0.647, 31.315], [-20.63, 0.986, 31.315], [-26.187, -2.279, 31.315]]}, "structure_relaxed_by_DFT": {"cell_angstrom": [[-8.336, 4.897, 0.0], [-8.336, -4.897, 0.0], [0.0, 0.0, 36.815]], "elements": ["O", "O", "O", "O", "Si", "Si", "O", "O", "Si", "Si", "O", "O", "O", "O", "Si", "Si", "O", "O", "Si", "Si", "O", "O", "O", "O", "O", "O", "O", "O", "Si", "Si", "O", "O", "Si", "Si", "O", "O", "O", "O", "Si", "Si", "O", "O", "Si", "Si", "O", "O", "O", "O", "O", "O", "O", "O", "Si", "Si", "O", "O", "Si", "Si", "O", "O", "O", "O", "Si", "Si", "O", "O", "Si", "Si", "O", "O", "O", "O", "O", "O", "O", "O", "Si", "Si", "O", "O", "Si", "Si", "O", "O", "O", "O", "Si", "Si", "O", "O", "Si", "Si", "O", "O", "O", "O", "Zr", "Zr", "Zr", "Zr", "Zr", "Zr", "Zr", "Zr", "Zr", "Zr", "Zr", "Zr", "Zr", "Zr", "Zr", "Zr", "Zr", "Zr", "Zr", "Zr", "Zr", "Zr", "Zr", "Zr", "Zr", "Zr", "Zr", "Zr", "Zr", "Zr", "Zr", "Zr", "Zr", "Zr", "Zr", "Zr"], "positions_angstrom": [[-5.527, 2.805, 5.5], [-5.527, -2.092, 5.5], [-7.74, -3.398, 6.55], [-7.74, 1.498, 6.55], [-8.752, -3.938, 7.697], [-8.752, 0.959, 7.697], [-9.18, -0.573, 7.425], [-9.18, 4.324, 7.425], [-13.265, -1.136, 6.72], [-4.929, -1.136, 6.72], [-5.401, 0.38, 6.678], [-13.737, 0.38, 6.678], [-5.673, 2.808, 7.857], [-5.673, -2.089, 7.857], [-6.161, 1.785, 6.639], [-6.161, -3.112, 6.639], [-10.084, -3.034, 7.692], [-10.084, 1.863, 7.692], [-10.458, -1.474, 7.845], [-10.458, 3.423, 7.845], [-11.669, -1.141, 6.838], [-3.333, -1.141, 6.838], [-7.99, 1.087, 9.103], [-7.99, -3.81, 9.103], [-10.878, -1.165, 9.364], [-2.543, -1.165, 9.364], [-5.753, 1.016, 10.438], [-14.089, 1.016, 10.438], [-7.338, 0.741, 10.53], [-7.338, -4.156, 10.53], [-7.6, 4.087, 10.88], [-7.6, -0.81, 10.88], [-11.242, -1.03, 10.928], [-2.906, -1.03, 10.928], [-3.278, 0.513, 11.217], [-11.613, 0.513, 11.217], [-12.52, -1.937, 11.312], [-4.184, -1.937, 11.312], [-4.594, 1.408, 11.488], [-12.93, 1.408, 11.488], [-8.035, 1.65, 11.67], [-8.035, -3.246, 11.67], [-8.396, -1.706, 11.965], [-8.396, 3.191, 11.965], [-9.984, -1.459, 11.833], [-9.984, 3.438, 11.833], [-5.127, 1.143, 12.993], [-13.481, 1.152, 12.987], [-7.939, 3.569, 13.462], [-7.968, -1.318, 13.468], [-3.068, 1.014, 14.638], [-11.377, 1.045, 14.553], [-4.653, 0.764, 14.487], [-12.966, 0.774, 14.467], [-13.278, -0.783, 14.765], [-4.989, -0.785, 14.788], [-8.487, -1.05, 14.975], [-8.459, 3.868, 14.96], [-8.874, -4.375, 15.111], [-8.882, 0.504, 15.168], [-9.792, -1.936, 15.332], [-9.752, 2.968, 15.321], [-10.146, -3.494, 15.568], [-10.157, 1.421, 15.537], [-5.459, 1.665, 15.559], [-13.75, 1.651, 15.571], [-5.676, 3.226, 15.902], [-5.701, -1.696, 15.922], [-7.252, 3.543, 15.977], [-7.285, -1.432, 15.972], [-2.141, 1.17, 17.126], [-10.605, 1.233, 17.07], [-13.363, -1.34, 17.333], [-5.089, -1.344, 17.362], [-9.77, -3.662, 19.682], [-9.769, 1.361, 19.569], [-2.618, 0.899, 18.641], [-10.997, 0.955, 18.606], [-11.294, -0.618, 18.796], [-3.024, -0.646, 18.82], [-15.244, -0.816, 19.707], [-6.981, -0.808, 20.042], [-7.598, -0.012, 18.715], [-15.705, 0.444, 18.745], [-7.55, 2.672, 19.275], [-7.693, -2.225, 20.295], [-8.181, 1.239, 19.614], [-8.204, -3.705, 19.97], [-3.895, 1.83, 18.98], [-12.3, 1.822, 19.008], [-12.623, -1.524, 18.751], [-4.372, -1.527, 18.788], [-13.665, -1.002, 19.878], [-5.395, -1.01, 19.936], [-7.538, 0.488, 20.985], [-16.029, -0.064, 20.995], [-18.718, -2.297, 23.672], [-16.084, -0.619, 23.232], [-21.574, -3.938, 23.588], [-15.966, -3.912, 23.222], [-13.307, -2.251, 23.696], [-18.761, -5.558, 23.598], [-21.567, -0.624, 23.575], [-18.796, 1.019, 23.604], [-24.371, -2.241, 23.81], [-20.754, -2.276, 26.016], [-17.865, -0.578, 26.025], [-23.444, -4.044, 26.006], [-17.84, -3.98, 26.021], [-15.254, -2.261, 25.974], [-20.643, -5.485, 26.064], [-23.433, -0.508, 26.025], [-20.662, 0.948, 26.058], [-26.326, -2.275, 26.108], [-18.761, -2.274, 28.687], [-15.983, -0.642, 28.687], [-21.54, -3.907, 28.687], [-15.983, -3.907, 28.687], [-13.204, -2.274, 28.687], [-18.761, -5.539, 28.687], [-21.54, -0.642, 28.687], [-18.761, 0.99, 28.687], [-24.318, -2.274, 28.687], [-20.614, -2.274, 31.256], [-17.835, -0.642, 31.256], [-23.392, -3.907, 31.256], [-17.835, -3.907, 31.256], [-15.056, -2.274, 31.256], [-20.614, -5.539, 31.256], [-23.392, -0.642, 31.256], [-20.614, 0.99, 31.256], [-26.171, -2.274, 31.256]]}, "notes_on_the_results": {"warnings": ["The face's reconstructions come from short searches, so the film or the bare face may prefer yet another.", "By PET-MAD's energies of known phases, these two would react, by 0.84 eV an atom. This is their contact before any new phase has grown."], "why_null": "Values of work_of_adhesion_J_per_m2, work_to_part_J_per_m2, work_to_part_before_sides_relax_J_per_m2, work_to_part_by_PET_MAD_J_per_m2, given_back_as_sides_relax_J_per_m2, contact_angle_degrees, first_layer_above_highest_ceramic_atom_angstrom, first_layer_to_nearest_ceramic_atom, electron_barrier_with_HSE06_edges_eV and barrier_range_over_the_middle_atoms_eV that aren't known to be sound are left out."}, "run_times": ["search of a film's placings with PET-MAD (132 atoms): 163 s on 16 vCPUs (AMD EPYC).", "r²SCAN+rVV10 relaxation of a slab, 5 runs (36 to 132 atoms): 45 to 641 s each on 16 vCPUs (Intel Xeon).", "r²SCAN+rVV10 single point of a bare slab, 2 runs (96 atoms): 66 to 103 s each on 16 vCPUs (AMD EPYC, Intel Xeon).", "r²SCAN+rVV10 single point of a bare film in the DFT code, 2 runs (36 atoms): 31 to 90 s each on 16 vCPUs (AMD EPYC, Intel Xeon).", "r²SCAN+rVV10 single point of a joined cell, 2 runs (132 atoms): 79 to 97 s each on 16 vCPUs (AMD EPYC, Intel Xeon).", "r²SCAN+rVV10 single point of a crystal (12 atoms): 40 s on 16 vCPUs (Intel Xeon).", "HSE06 single point of a crystal (12 atoms): 16 s on 16 vCPUs (Intel Xeon).", "search of a film's placings with PET-MAD (132 atoms): 101 s on 16 vCPUs (Intel Xeon).", "r²SCAN+rVV10 relaxation of a joined cell (132 atoms): 486 s on 16 vCPUs (Intel Xeon).", "r²SCAN+rVV10 relaxation of a bare slab, 2 runs (96 atoms): 84 to 169 s each on 16 vCPUs (AMD EPYC, Intel Xeon).", "r²SCAN+rVV10 relaxation of a bare film in the DFT code, 2 runs (36 atoms): 192 to 395 s each on 16 vCPUs (Intel Xeon)."]}